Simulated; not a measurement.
{"material": "amorphous SiO₂/largely crystalline HfO₂ with an oxide layer of 75% V and 25% Ca", "family": "dipole layers between amorphous silica and largely crystalline hafnia", "design": {"dopant": "Ca", "codopant": "V", "share": 75}, "added_cations_1e14_per_cm2": {"Ca": 1.81, "V": 5.44}, "method": "Learned potentials made this structure. NEP89 quenched the two films, and PET-MAD relaxed them, and then, with every mass set to 25 u, melted the middle of the stack at 5000 K, held it at 3200 K for 4.5 ps, cooled it to 1400 K in 9 ps and then to 100 K, and relaxed it. r²SCAN at 500 eV (PAW, Γ point, dipole correction) then relaxed it for up to 12 steps, towards 0.12 eV/Å. Atoms tagged 0 stayed where the potentials put them, and those tagged 2 moved as one body. The undoped stacks' and crystalline oxides' values were calculated beforehand in the DFT code, with the same PAW files. A threshold shift is the vacuum step of a blank, which is the same stack with a layer of HfO₂, less this stack's.", "check_against_measurements": "This method missed its check: for six elements, differences between mean shifts were 0.32 V off, where 0.25 was allowed and predicting no change gives 0.44. That supports a large change's direction, and not its size. The other quantities are unchecked. No measured shift was compared for Ca. No measured shift was compared for V.", "limits": "There is no silicon channel, gate metal or fixed charge, and the layer was put at the interface by hand. The potentials have no explicit long-range electrostatics. PET-MAD's energies favour large dipoles more than r²SCAN's do, so it probably exaggerates differences between layers. The slab's free faces can set its gap. The melt's height is fixed by an assumed volume for each oxide, which the added thickness mostly repeats.", "note": "This is one small glass. Its step scatters from glass to glass by 0.6 to 1.2 V, depending on the layer, so only the mean of many is a prediction. A state's shares are as the DFT code divides it among the atoms, and another division would give other shares.", "zero_of_the_shifts": "The blank only adds HfO₂ to HfO₂, which should shift nothing, yet its vacuum step lies 0.26 ± 0.05 V from that of the stack with no layer, for an unknown cause. So the zero of these shifts is unsure by about that much, and those from the blank were mostly more negative than the measured ones.", "threshold_shift_of_all_cells_V": {"mean": -0.392, "standard_error": 0.072, "cells": 125, "mean_from_the_stack_with_no_layer": -0.116}, "r2SCAN": {"vacuum_step_hafnia_less_silica_eV": -0.395, "slab_gap_eV": 2.628, "highest_filled_state_shares": {"O": 0.94, "Si": 0.0, "Hf": 0.05, "V": 0.01, "Ca": 0.0}, "lowest_empty_state_shares": {"O": 0.27, "Si": 0.0, "Hf": 0.05, "V": 0.68, "Ca": 0.0}, "threshold_shift_V": -0.895, "largest_force_left_eV_per_angstrom": 0.107, "dopants": {"Ca": {"effective_coordination_number": 4.06, "oxygen_bond_angstrom": 2.35, "share_of_its_oxygens_on_Si": 0.3, "share_of_its_oxygens_on_Hf": 0.4}, "V": {"effective_coordination_number": 3.76, "oxygen_bond_angstrom": 1.708, "share_of_its_oxygens_on_Si": 0.04, "share_of_its_oxygens_on_Hf": 0.75}}, "Si_O_Si_bridges": 47, "oxygens_on_one_Si": 2, "O_O_bonds": 0}, "structure_from_the_learned_potentials": {"cell_angstrom": [10.5, 10.5, 30.0], "elements": "O O O Si O Si Si Si Si O O O Si O O Si O O Si O Si O O Si O Si O Si O Si O O O O O Si O O Si O Si O O O O O O Si O O O O O O O Si O Si Si Si Si O Si O O O O O Si O O O O Hf O Hf Hf O O O O O O O O O Hf Hf O O O Hf O Hf O O O O Hf O Hf O O O Hf O Hf Hf O O O O Hf Hf Hf O Hf Hf O Hf O O O Hf Hf Hf O O O Hf O Hf O O O O O O O O Hf O O O O V V O V O O O O O V V O O O O O O O Ca O O V O Ca", "tags": "1010011110010111110000110000100011111101010100100001000111101011010101002212212212222111212111222221221121112122122111121111221212211121211112221111111111111111111111111", "positions_angstrom": [[2.743, 5.437, 10.419], [8.64, 5.703, 7.706], [1.93, 9.703, 9.314], [5.654, 4.928, 6.896], [6.681, 10.021, 9.006], [5.495, 0.543, 8.997], [0.545, 3.94, 12.029], [2.335, 6.215, 11.819], [1.609, 4.83, 9.422], [6.353, 4.644, 8.343], [8.553, 8.902, 7.588], [0.954, 2.457, 12.46], [1.719, 0.686, 8.687], [7.923, 0.762, 11.866], [7.81, 6.049, 12.033], [9.098, 10.164, 11.555], [4.308, 9.971, 8.7], [0.098, 0.086, 12.003], [2.967, 1.622, 6.118], [2.766, 3.223, 5.807], [8.082, 9.222, 9.085], [2.188, 3.916, 8.176], [7.774, 7.8, 9.876], [1.308, 1.13, 11.61], [8.873, 7.211, 5.559], [7.969, 4.474, 8.553], [9.904, 9.843, 5.547], [2.728, 4.519, 6.76], [9.5, 4.23, 12.485], [0.227, 0.651, 6.088], [0.451, 7.987, 6.928], [4.494, 1.259, 5.624], [7.035, 3.257, 11.952], [9.172, 10.033, 9.938], [8.364, 4.445, 10.08], [3.239, 8.791, 9.11], [1.37, 1.525, 10.027], [6.076, 7.914, 11.911], [8.563, 2.838, 6.165], [2.813, 0.708, 12.022], [8.208, 5.837, 6.135], [5.702, 1.435, 10.349], [2.876, 1.287, 7.712], [5.467, 1.201, 12.798], [8.455, 3.114, 7.779], [5.592, 3.574, 6.031], [1.523, 5.04, 12.73], [9.53, 8.482, 6.374], [0.432, 0.506, 7.704], [6.58, 5.996, 6.088], [1.726, 0.815, 5.426], [1.281, 7.389, 11.788], [4.114, 5.325, 7.022], [0.811, 6.047, 8.715], [7.326, 1.817, 5.75], [7.573, 7.578, 11.47], [8.651, 8.661, 12.142], [4.065, 0.4, 13.011], [4.469, 8.019, 11.951], [1.43, 6.865, 7.463], [6.568, 1.677, 11.718], [1.761, 5.754, 6.312], [8.112, 4.463, 11.663], [0.588, 4.062, 10.41], [8.563, 4.352, 5.479], [3.756, 6.676, 12.52], [5.712, 1.647, 7.863], [3.889, 8.178, 10.447], [5.797, 2.002, 6.292], [9.297, 8.419, 14.866], [2.737, 7.598, 8.093], [9.898, 2.016, 5.784], [8.096, 3.051, 22.761], [9.57, 10.05, 24.145], [9.365, 4.503, 20.863], [9.571, 3.05, 24.146], [1.732, 8.3, 23.042], [1.573, 9.991, 19.068], [0.365, 4.798, 24.513], [2.845, 6.55, 22.758], [9.488, 1.236, 20.367], [5.566, 6.552, 22.564], [8.424, 1.301, 24.574], [3.173, 4.8, 24.572], [8.094, 6.553, 22.762], [7.625, 4.296, 16.526], [5.307, 10.324, 17.088], [10.254, 1.222, 17.002], [0.365, 8.3, 24.516], [5.988, 7.353, 18.485], [5.565, 10.05, 22.564], [5.476, 10.081, 20.443], [4.19, 1.176, 20.58], [9.828, 6.37, 20.539], [0.319, 3.049, 22.558], [5.613, 1.3, 24.521], [2.847, 3.05, 22.757], [8.425, 8.302, 24.574], [4.319, 3.049, 24.148], [10.115, 5.851, 16.023], [6.982, 1.301, 23.049], [3.172, 1.301, 24.571], [3.7, 1.39, 17.28], [1.471, 4.679, 20.717], [6.984, 4.801, 23.048], [8.514, 7.673, 17.218], [5.688, 6.674, 20.363], [0.15, 10.143, 20.526], [0.316, 10.049, 22.559], [3.674, 6.236, 19.643], [0.317, 6.55, 22.559], [8.426, 4.803, 24.573], [0.172, 7.561, 17.02], [6.98, 8.301, 23.051], [1.734, 4.798, 23.042], [1.528, 1.411, 20.92], [2.798, 8.284, 19.51], [2.733, 1.194, 19.159], [0.242, 6.83, 18.828], [4.316, 10.05, 24.149], [1.481, 8.318, 20.977], [10.075, 3.03, 15.952], [3.588, 3.29, 19.546], [7.825, 8.342, 19.006], [1.733, 1.3, 23.042], [9.57, 6.55, 24.145], [6.628, 10.052, 18.673], [5.614, 4.799, 24.518], [2.625, 3.233, 15.428], [4.317, 6.549, 24.148], [5.568, 3.049, 22.564], [5.462, 2.859, 20.5], [6.775, 8.445, 20.92], [9.815, 4.226, 18.326], [3.172, 8.3, 24.57], [1.534, 7.667, 15.22], [0.364, 1.301, 24.513], [6.12, 3.081, 18.572], [9.377, 8.655, 20.254], [6.128, 4.755, 20.858], [10.468, 2.943, 20.324], [2.844, 10.05, 22.758], [8.093, 10.051, 22.761], [5.612, 8.3, 24.523], [0.906, 2.066, 18.493], [2.82, 1.698, 15.74], [8.528, 9.385, 15.963], [6.203, 1.543, 16.363], [3.101, 7.73, 16.008], [9.938, 9.631, 17.301], [4.335, 8.354, 20.758], [6.747, 9.189, 16.032], [3.72, 0.848, 14.509], [4.222, 6.542, 15.789], [2.689, 4.783, 19.411], [7.073, 2.701, 17.258], [3.981, 9.194, 16.049], [4.069, 9.905, 18.778], [8.807, 0.489, 15.561], [4.224, 9.296, 12.909], [1.312, 0.865, 15.853], [2.021, 4.798, 17.979], [6.671, 1.306, 20.936], [0.038, 7.04, 13.537], [8.424, 1.929, 17.844], [2.317, 7.677, 17.586], [9.481, 4.386, 16.734], [7.952, 6.512, 19.867], [6.476, 6.688, 16.45]]}, "structure_after_r2SCAN": {"cell_angstrom": [10.5, 10.5, 30.0], "elements": "O O O Si O Si Si Si Si O O O Si O O Si O O Si O Si O O Si O Si O Si O Si O O O O O Si O O Si O Si O O O O O O Si O O O O O O O Si O Si Si Si Si O Si O O O O O Si O O O O Hf O Hf Hf O O O O O O O O O Hf Hf O O O Hf O Hf O O O O Hf O Hf O O O Hf O Hf Hf O O O O Hf Hf Hf O Hf Hf O Hf O O O Hf Hf Hf O O O Hf O Hf O O O O O O O O Hf O O O O V V O V O O O O O V V O O O O O O O Ca O O V O Ca", "tags": "1010011110010111110000110000100011111101010100100001000111101011010101002212212212222111212111222221221121112122122111121111221212211121211112221111111111111111111111111", "positions_angstrom": [[2.683, 5.471, 10.457], [8.64, 5.703, 7.706], [1.93, 9.702, 9.302], [5.654, 4.928, 6.896], [6.681, 10.021, 9.006], [5.488, 0.536, 8.999], [0.528, 3.893, 12.024], [2.222, 6.222, 11.866], [1.598, 4.827, 9.431], [6.353, 4.644, 8.343], [8.553, 8.902, 7.588], [0.983, 2.429, 12.458], [1.719, 0.686, 8.687], [7.798, 0.745, 11.891], [7.915, 6.039, 11.993], [9.008, 10.188, 11.572], [4.312, 9.953, 8.684], [0.003, 0.112, 12.023], [2.967, 1.622, 6.118], [2.766, 3.223, 5.807], [8.082, 9.222, 9.085], [2.188, 3.916, 8.176], [7.771, 7.798, 9.865], [1.269, 1.086, 11.614], [8.873, 7.211, 5.559], [7.969, 4.474, 8.553], [9.904, 9.843, 5.547], [2.728, 4.519, 6.76], [9.469, 4.129, 12.47], [0.227, 0.651, 6.088], [0.451, 7.987, 6.928], [4.494, 1.259, 5.624], [6.964, 3.259, 11.958], [9.132, 10.058, 9.959], [8.346, 4.39, 10.078], [3.236, 8.789, 9.105], [1.345, 1.502, 10.033], [6.019, 7.72, 11.862], [8.563, 2.838, 6.165], [2.749, 0.589, 12.014], [8.208, 5.837, 6.135], [5.63, 1.4, 10.378], [2.876, 1.287, 7.712], [5.31, 1.284, 12.858], [8.455, 3.114, 7.779], [5.592, 3.574, 6.031], [1.473, 4.998, 12.74], [9.53, 8.482, 6.374], [0.432, 0.506, 7.704], [6.58, 5.996, 6.088], [1.726, 0.815, 5.426], [1.116, 7.346, 11.839], [4.114, 5.325, 7.022], [0.811, 6.047, 8.715], [7.326, 1.817, 5.75], [7.545, 7.553, 11.45], [8.57, 8.676, 12.146], [3.973, 0.356, 13.066], [4.432, 7.987, 11.948], [1.43, 6.865, 7.463], [6.448, 1.68, 11.772], [1.761, 5.754, 6.312], [8.093, 4.417, 11.657], [0.572, 4.039, 10.402], [8.563, 4.352, 5.479], [3.632, 6.716, 12.562], [5.712, 1.647, 7.863], [3.845, 8.173, 10.454], [5.797, 2.002, 6.292], [8.369, 7.683, 14.818], [2.737, 7.598, 8.093], [9.898, 2.016, 5.784], [7.273, 2.528, 22.921], [8.746, 9.527, 24.306], [8.663, 4.028, 21.01], [8.748, 2.528, 24.306], [0.909, 7.777, 23.203], [0.807, 9.418, 19.236], [-0.458, 4.276, 24.674], [2.022, 6.027, 22.918], [8.711, 0.758, 20.515], [4.743, 6.029, 22.724], [7.601, 0.779, 24.734], [2.35, 4.278, 24.732], [7.271, 6.031, 22.922], [6.956, 3.626, 16.697], [4.588, 9.745, 17.246], [9.695, 0.594, 16.89], [-0.458, 7.778, 24.676], [5.21, 6.825, 18.621], [4.742, 9.528, 22.725], [4.666, 9.557, 20.616], [3.39, 0.654, 20.72], [9.033, 5.901, 20.722], [-0.504, 2.527, 22.718], [4.79, 0.777, 24.681], [2.024, 2.528, 22.918], [7.602, 7.78, 24.735], [3.496, 2.526, 24.308], [9.35, 5.247, 16.325], [6.159, 0.779, 23.21], [2.349, 0.778, 24.731], [3.01, 0.813, 17.384], [0.797, 4.052, 20.853], [6.161, 4.278, 23.208], [7.848, 7.232, 17.399], [4.895, 6.145, 20.515], [-0.627, 9.668, 20.682], [-0.507, 9.526, 22.719], [2.913, 5.69, 19.779], [-0.506, 6.028, 22.719], [7.602, 4.28, 24.734], [-0.5, 6.952, 17.212], [6.157, 7.779, 23.211], [0.911, 4.276, 23.203], [0.746, 0.899, 21.027], [1.995, 7.724, 19.692], [1.973, 0.614, 19.256], [-0.44, 6.298, 19.048], [3.493, 9.527, 24.309], [0.66, 7.783, 21.147], [9.46, 2.479, 16.023], [2.907, 2.753, 19.557], [7.01, 7.839, 19.159], [0.91, 0.778, 23.202], [8.747, 6.028, 24.306], [5.848, 9.546, 18.86], [4.791, 4.277, 24.678], [2.11, 2.786, 15.63], [3.494, 6.026, 24.308], [4.745, 2.527, 22.724], [4.689, 2.323, 20.652], [5.976, 7.921, 21.071], [9.109, 3.516, 18.525], [2.349, 7.778, 24.73], [0.838, 7.097, 15.347], [-0.459, 0.778, 24.674], [5.613, 2.375, 18.828], [8.594, 8.202, 20.319], [5.324, 4.232, 21.0], [9.709, 2.434, 20.421], [2.021, 9.528, 22.919], [7.27, 9.529, 22.922], [4.789, 7.778, 24.683], [0.193, 1.393, 18.494], [2.316, 1.232, 15.787], [7.844, 8.736, 15.986], [5.516, 0.942, 16.531], [2.401, 7.217, 16.143], [9.469, 8.999, 17.114], [3.52, 7.816, 20.934], [6.053, 8.624, 16.227], [3.443, 0.618, 14.554], [3.547, 6.053, 15.94], [1.958, 4.222, 19.529], [6.465, 2.018, 17.436], [3.223, 8.713, 16.108], [3.294, 9.339, 18.916], [8.192, -0.182, 15.501], [4.336, 9.295, 12.873], [0.793, 0.418, 15.693], [1.224, 4.27, 18.124], [5.861, 0.754, 21.119], [-0.352, 6.966, 13.431], [7.856, 1.186, 17.83], [1.632, 7.146, 17.719], [8.789, 3.733, 16.922], [7.177, 6.007, 20.011], [5.784, 6.117, 16.623]]}, "run_times": ["melt and quench of 2 cells with the learned potential PET-MAD, 64 runs (169 atoms): 3,159 to 12,857 s each on 4 vCPUs (AMD EPYC, Intel Xeon).", "r²SCAN relaxation, 128 runs (169 atoms): 112 to 1,063 s each on 16 vCPUs (AMD EPYC, Intel Xeon).", "HSE06 single point, 4 runs (169 atoms): 953 to 1,256 s each on 16 vCPUs (AMD EPYC, Intel Xeon)."]}